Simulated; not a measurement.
{"formula": "AuSnP2", "space_group": "C2/m", "property": "Bader charges", "method": {"name": "r²SCAN, with Bader's analysis of the density", "program": "our DFT code", "known_error": "In our tests on over 100 crystals, our DFT code's and VASP's mean charges of an element differed by 0.01 e in the median, and by about 0.3 e at most, in perchlorates, where our DFT code's match a calculation with all the electrons."}, "notes": ["A Bader charge is not an oxidation state: in a salt it's usually smaller, and in an alloy it also counts how the atoms share the space.", "Our own script averages the atoms' charges, and gives any maximum of the density on a bond between two like atoms of a non-metal or metalloid to those atoms.", "Electrons between the atoms, as in an electride, count as an atom's unless the density has a maximum there.", "The values leave out spin–orbit coupling."], "values": {"mean_charges_e": {"Au": -0.44, "Sn": 0.71, "P": -0.13}, "mean_basin_volumes_Å3": {"Au": 22.5, "Sn": 21.7, "P": 19.8}}, "structure": {"cell": {"a": 11.069, "b": 3.315, "c": 4.892, "beta": 111.22}, "sites": [["Au", "2a", 0, 0, 0], ["Sn", "2d", 0, 0.5, 0.5], ["P", "4i", 0.2336, 0, 0.1336]], "relaxed_in": "r²SCAN", "starting_structure": "a calculated one from the Alexandria database"}, "ground_state": {"method": "r²SCAN", "program": "our DFT code", "energy_above_hull_meV_per_atom": 30, "magnetic_order": "none"}, "run_times": {"this_property": ["Our DFT code, r²SCAN single point with Bader charges (4 atoms, 2,880 k-points): 15 s on 16 vCPUs (AMD EPYC)."]}}